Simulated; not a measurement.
{"formula": "Na2CuNbS4", "space_group": "P-42m", "property": "refractive index and optical absorption", "method": {"name": "r²SCAN+rVV10 by independent particles, moved to HSE06's gap, without excitons, local fields, phonons or spin–orbit coupling", "program": "dft", "known_error": "In our tests on 54 crystals with direct gaps over 1.2 eV, it missed the refractive index measured below the gap by 3% on average, while Abbe numbers were about a quarter too high, and absorption near the edge was often only half the measured."}, "notes": ["The onsets share the error of HSE06's gap. In our tests on nine compounds of Cu with an early transition metal, HSE06 was usually too wide, by 0.3 eV on average, and in two such oxides of Ag it was within 0.25.", "The remaining notes are on the crystal's structure and ground state.", "r²SCAN+rVV10 puts Cu's and Ag's filled d levels too high, so such a compound's gap is typically 0.6 to 1.1 eV too narrow, and can close."], "structure": {"cell": {"a": 6.809, "c": 5.504}, "sites": [["Na", "2e", 0.5, 0, 0], ["Cu", "1b", 0.5, 0.5, 0.5], ["Nb", "1d", 0.5, 0.5, 0], ["S", "4n", 0.3078, 0.3078, 0.2472]], "relaxed_in": "r²SCAN+rVV10", "starting_structure": "a calculated one from the Open Quantum Materials Database"}, "values": {"refractive_index_at_long_wavelengths": 1.95, "electronic_permittivity": 3.8, "refractive_index_at_589_nm": 2.06, "refractive_index_at_589_nm_by_polarisation": {"across c": 1.98, "along c": 2.22}, "birefringence_at_long_wavelengths": 0.196, "birefringence_at_589_nm": 0.24, "abbe_number": 11, "onset_of_direct_absorption_at_1_per_μm_eV": 3.22, "onset_above_band_gap_eV": 0.21, "onset_of_direct_absorption_at_10_per_μm_eV": 3.43, "direct_absorption_at_589_nm_per_μm": 0, "efficiency_of_an_ideal_solar_cell_0.5_μm_thick_by_direct_absorption_percent": 2.5}, "ground_state": {"method": "r²SCAN+rVV10", "program": "dft", "energy_above_hull_meV_per_atom": 76, "magnetic_order": "none"}, "notes_on_the_results": {"notes": ["Every transition is moved up by 0.81 eV, which makes the least direct gap 3.18 eV, as in HSE06. The band gap in HSE06 is 3.01 eV, and without phonons nothing is absorbed between the two.", "The transition across r²SCAN+rVV10's least direct gap, at Z, is weak: its Kane energy 2|p|²/m is 0.31 eV, as a mean over polarisations (0.46 across c and 0.00 along c). That is summed over the 2 transitions within about 0.03 eV of the lowest. The first transition at that point whose mean Kane energy is 1 eV or more lies 2.70 eV higher.", "Some polarisation reaches 1 per μm at 3.20 eV, and at 3.46 eV all of them do, a spread of 0.27 eV. By axis, it is first reached at 3.20 eV across c and 3.46 eV along c.", "Up to 10 eV, the mean ε₂, smoothed by 0.1 eV, has 8 peaks, of which the lowest in energy and the most prominent are 2.0 at 3.5 eV, 5.6 at 4.5 eV, 5.2 at 6.6 eV and 4.6 at 7.3 eV.", "Sunlight (AM1.5G) offers 1.8 mA/cm² above the band gap of 3.01 eV, of which a film 500 nm thick on a mirror, with no reflection at its front, absorbs 1.0 by direct transitions. With only the radiative loss of a perfect absorber with that gap, a film's efficiency would be 2.5%."]}, "run_times": {"this_property": ["HSE06 single point with band energies (8 atoms, 36 k-points, bands at 4 k-points): 14 s on 16 vCPUs (Intel Xeon).", "r²SCAN+rVV10 single point with independent-particle optics (8 atoms, 72 k-points, 36-point k-mesh for the optics, 87 bands, k·p interpolation between the k-points): 25 s on 4 vCPUs (Intel Xeon).", "r²SCAN+rVV10 single point with independent-particle optics (8 atoms, 72 k-points, 1 k-point for the optics, 22 empty bands): 22 s on 4 vCPUs (Intel Xeon).", "Together these used 6.9 vCPU-minutes."]}}